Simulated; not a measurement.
{"formula": "CaGaF5", "space_group": "C2/c", "property": "electronic permittivity and Born charges", "method": {"name": "HSE06 perturbation theory, with the ions held, on the structure from r²SCAN", "program": "dft", "known_error": "In our tests of HSE06 on 19 crystals without moments, the electronic permittivity was typically 2% from the measured one, and at worst 35% too low."}, "notes": ["The indices and the reflectance, at normal incidence, hold well below the gap and above the vibrations, and the polarisability is by Clausius and Mossotti's relation. A single permittivity is a mean over directions, and the single index and the reflectance follow from the mean electronic permittivity. The principal indices are listed lowest first, and the birefringence is their spread.", "Tensors have x along a and y in the plane of a and b, and a Born tensor is that of the atom at its site's listed position, with a row for each direction of the field. An element's sites are numbered in the structure's order.", "The structure's stability wasn't tested in HSE06.", "The remaining notes are on the crystal's structure and ground state.", "The gap of a halide in r²SCAN is typically 25 to 35% too narrow, by our tests."], "values": {"electronic_permittivity": 2.0, "refractive_index": 1.41, "principal_refractive_indices": [1.412, 1.413, 1.416], "birefringence": 0.004, "reflectance_below_the_gap": 0.029, "electronic_polarisability_Å3_per_formula_unit": 5.82, "electronic_permittivity_tensor": [[2.0, 0, 0], [0, 2.0, 0], [0, 0, 2.0]], "born_charges_e": [{"site": "Ca", "mean": 2.39, "tensor": [[2.46, 0, 0.05], [0, 2.35, 0], [0.06, 0, 2.36]]}, {"site": "Ga", "mean": 3.08, "tensor": [[3.03, -0.12, -0.04], [-0.06, 3.09, 0.1], [-0.06, 0.15, 3.13]]}, {"site": "F1", "mean": -1.14, "tensor": [[-0.86, 0, 0.44], [0, -0.95, 0], [0.45, 0, -1.6]]}, {"site": "F2", "mean": -1.1, "tensor": [[-0.77, -0.08, 0.16], [-0.06, -1.5, 0.11], [0.16, 0.13, -1.03]]}, {"site": "F3", "mean": -1.07, "tensor": [[-1.54, -0.08, -0.38], [-0.06, -0.74, -0.01], [-0.38, -0.02, -0.91]]}]}, "structure": {"cell": {"a": 8.915, "b": 6.408, "c": 7.56, "beta": 115.21}, "sites": [["Ca", "4e", 0, 0.4552, 0.25], ["Ga", "4a", 0, 0, 0], ["F", "4e", 0, 0.0739, 0.25], ["F", "8f", 0.0127, 0.2924, 0.9714], ["F", "8f", 0.2271, 0.0206, 0.6173]], "relaxed_in": "r²SCAN", "starting_structure": "a calculated one, made by putting other elements into a structure from the Materials Project or the Crystallography Open Database and relaxing it with the learned potential PET-OMat"}, "ground_state": {"method": "r²SCAN", "program": "dft", "energy_above_hull_meV_per_atom": 0, "magnetic_order": "none"}, "run_times": {"this_property": ["HSE06 single point (14 atoms, 16 k-points): 8 s on 16 vCPUs (Intel Xeon).", "HSE06 DFPT permittivity and Born charges with their ground state (14 atoms, 16 k-points, further k-points of its own for the field's response): 72 s on 16 vCPUs (Intel Xeon).", "Together these used 21 vCPU-minutes."]}}